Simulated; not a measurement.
{"formula": "La(H2PO2)3", "space_group": "P-1", "property": "phonon spectrum", "method": {"name": "harmonic phonons by finite displacements in r²SCAN", "program": "The DFT code for the forces and phonopy 4.13 for the interpolation, with our own scripts for the force constants and sums", "known_error": "In our tests of r²SCAN on insulators without moments, the highest optical frequency at Γ, without any longitudinal shift, was typically 1.3% from the measured one (91 crystals) and the entropy at 298 K 1.2% (62), with nine in ten within about 6 and 4%, but one soft polar mode was 30% too low."}, "notes": ["The force constants are from frozen waves at 8 distinct wavevectors, on a superlattice that is at least 13 Å across.", "The LO–TO splitting is from Born charges and ε∞ found by perturbation theory with r²SCAN.", "The optical frequencies at Γ are without the shift of the longitudinal modes.", "The sums over the modes are given whether or not the crystal survives to each temperature, and leave out anharmonicity and thermal expansion.", "An instability between the calculated wavevectors could be missed, as could a weak one to a uniform strain.", "The Debye temperature is that of a Debye spectrum with the same mean frequency, and can lie far from the usual one, which rests on the sound waves.", "The dispersion's lines are in the reciprocal axes of the conventional cell, and run from Γ up to the wave that doubles the primitive cell. A point with * is interpolated, which is least sure for the lowest branches, and can make a real mode imaginary. At ζ = 0 the longitudinal modes have their shift for that direction. Only the lowest and the highest modes are listed, and … stands for the rest.", "Wavevectors q are in the reciprocal axes of the conventional cell.", "The remaining notes are on the crystal's structure and ground state.", "The gap in r²SCAN is typically 20 to 30% too narrow, by our tests."], "structure": {"cell": {"a": 6.783, "b": 7.097, "c": 8.862, "alpha": 82.21, "beta": 74.59, "gamma": 71.83}, "sites": [["La", "2i", 0.2288, 0.4203, 0.1441], ["H", "2i", 0.1241, 0.8469, 0.6756], ["H", "2i", 0.1551, 0.9366, 0.8975], ["H", "2i", 0.2927, 0.8232, 0.3349], ["H", "2i", 0.2966, 0.4121, 0.5577], ["H", "2i", 0.3334, 0.0917, 0.5604], ["H", "2i", 0.399, 0.1401, 0.8107], ["P", "2i", 0.1784, 0.2785, 0.5628], ["P", "2i", 0.2204, 0.7756, 0.802], ["P", "2i", 0.3969, 0.8624, 0.1792], ["O", "2i", 0.0166, 0.2873, 0.7191], ["O", "2i", 0.0951, 0.3086, 0.4165], ["O", "2i", 0.1245, 0.612, 0.893], ["O", "2i", 0.2814, 0.0651, 0.1198], ["O", "2i", 0.4271, 0.6875, 0.0834], ["O", "2i", 0.4601, 0.7159, 0.7403]], "relaxed_in": "r²SCAN", "starting_structure": "a measured one from the Crystallography Open Database"}, "values": {"has_imaginary_modes": false, "highest_frequency_cm-1": 2483, "optical_frequencies_at_gamma_cm-1": [73, 79, 86, 92, 94, 104, 112, 113, 119, 120, 129, 140, 151, 152, 159, 163, 164, 164, 175, 181, 184, 188, 193, 197, 201, 203, 207, 215, 221, 224, 226, 247, 250, 254, 256, 271, 291, 298, 332, 464, 467, 473, 477, 480, 480, 804, 814, 815, 819, 823, 827, 920, 921, 930, 933, 944, 949, 999, 1017, 1024, 1030, 1040, 1059, 1078, 1080, 1080, 1083, 1094, 1099, 1124, 1125, 1134, 1141, 1142, 1143, 1150, 1162, 1163, 1165, 1167, 1174, 2401, 2409, 2414, 2417, 2436, 2438, 2455, 2456, 2471, 2471, 2481, 2482], "highest_longitudinal_frequency_at_gamma_cm-1": 2483, "frequencies_at_zone_boundary_cm-1": {"q = (0, 0, 1/2)": [23, 32, 58, 64, 66, 83, 85, 97, 99, 103, 114, 117, 129, 139, 144, 146, 147, 158, 159, 167, 172, 173, 180, 189, 194, 198, 199, 201, 201, 203, 215, 219, 225, 227, 254, 254, 258, 265, 286, 288, 299, 337, 467, 470, 472, 479, 479, 486, 805, 813, 818, 819, 826, 828, 919, 921, 930, 933, 945, 949, 1000, 1018, 1030, 1035, 1045, 1055, 1077, 1079, 1081, 1087, 1096, 1097, 1126, 1128, 1133, 1136, 1143, 1149, 1150, 1161, 1165, 1165, 1167, 1218, 2401, 2409, 2414, 2417, 2437, 2438, 2454, 2456, 2471, 2471, 2482, 2483], "q = (0, 1/2, 0)": [31, 45, 63, 74, 77, 92, 94, 100, 104, 108, 115, 119, 126, 128, 142, 144, 155, 161, 162, 166, 167, 168, 178, 183, 190, 197, 199, 199, 210, 212, 213, 221, 226, 228, 244, 249, 265, 268, 281, 289, 292, 343, 469, 469, 475, 476, 481, 483, 808, 814, 818, 822, 826, 826, 920, 921, 931, 932, 944, 949, 1008, 1021, 1028, 1029, 1046, 1047, 1078, 1079, 1083, 1084, 1095, 1097, 1125, 1125, 1133, 1140, 1145, 1146, 1160, 1162, 1164, 1166, 1174, 1204, 2405, 2409, 2415, 2416, 2436, 2437, 2454, 2456, 2471, 2473, 2482, 2482], "q = (1/2, 0, 1/2)": [43, 52, 63, 71, 75, 81, 88, 89, 99, 109, 118, 120, 125, 136, 137, 143, 155, 163, 166, 166, 172, 172, 181, 187, 192, 192, 195, 201, 204, 213, 215, 223, 225, 227, 247, 252, 254, 263, 284, 291, 312, 324, 466, 472, 473, 479, 484, 489, 808, 812, 817, 818, 827, 828, 919, 921, 932, 932, 945, 949, 1002, 1016, 1023, 1034, 1044, 1053, 1076, 1080, 1082, 1084, 1094, 1100, 1129, 1130, 1133, 1138, 1142, 1143, 1151, 1161, 1163, 1168, 1170, 1208, 2403, 2408, 2416, 2416, 2436, 2438, 2454, 2457, 2471, 2472, 2482, 2482], "q = (0, 1/2, 1/2)": [44, 55, 66, 74, 76, 80, 86, 90, 102, 106, 111, 124, 130, 142, 143, 146, 153, 160, 163, 166, 166, 175, 176, 182, 188, 193, 199, 202, 208, 210, 213, 217, 225, 229, 251, 251, 269, 270, 280, 282, 295, 343, 467, 468, 474, 478, 482, 482, 809, 809, 820, 822, 825, 826, 919, 921, 931, 932, 945, 949, 1006, 1021, 1023, 1034, 1042, 1049, 1077, 1081, 1082, 1085, 1096, 1097, 1126, 1126, 1136, 1140, 1141, 1145, 1152, 1162, 1163, 1165, 1168, 1220, 2404, 2408, 2415, 2416, 2436, 2438, 2454, 2456, 2471, 2472, 2481, 2483], "q = (1/2, 1/2, 0)": [46, 64, 69, 73, 75, 88, 91, 110, 111, 113, 118, 120, 123, 134, 141, 147, 148, 158, 166, 168, 168, 175, 178, 187, 189, 191, 200, 200, 203, 212, 214, 218, 224, 234, 250, 255, 263, 265, 283, 285, 294, 330, 466, 468, 478, 478, 482, 483, 805, 811, 818, 819, 827, 828, 919, 921, 930, 933, 945, 949, 1007, 1013, 1021, 1031, 1045, 1051, 1077, 1079, 1080, 1083, 1094, 1098, 1124, 1128, 1137, 1138, 1146, 1146, 1159, 1162, 1165, 1166, 1180, 1202, 2402, 2409, 2415, 2418, 2437, 2437, 2454, 2456, 2470, 2472, 2482, 2482], "q = (1/2, 1/2, 1/2)": [50, 64, 67, 71, 78, 81, 96, 98, 108, 112, 114, 120, 127, 131, 140, 148, 156, 160, 163, 168, 168, 174, 180, 183, 191, 192, 202, 202, 208, 211, 216, 221, 222, 229, 252, 255, 262, 270, 276, 286, 294, 334, 466, 470, 474, 477, 481, 485, 805, 812, 817, 820, 825, 829, 919, 921, 930, 933, 945, 949, 1003, 1016, 1020, 1035, 1045, 1048, 1076, 1080, 1081, 1082, 1096, 1096, 1124, 1125, 1136, 1136, 1143, 1145, 1160, 1163, 1165, 1166, 1189, 1200, 2402, 2409, 2415, 2417, 2436, 2438, 2454, 2456, 2471, 2471, 2482, 2482], "q = (1/2, 0, 0)": [51, 53, 61, 61, 69, 81, 87, 94, 98, 114, 116, 121, 131, 137, 146, 148, 150, 157, 158, 169, 172, 177, 184, 187, 188, 188, 200, 200, 206, 210, 213, 214, 227, 230, 247, 251, 254, 263, 289, 291, 311, 321, 467, 470, 474, 480, 483, 493, 808, 813, 815, 819, 827, 828, 920, 921, 932, 932, 945, 949, 999, 1018, 1024, 1031, 1042, 1054, 1078, 1080, 1081, 1084, 1094, 1101, 1127, 1133, 1136, 1137, 1143, 1145, 1159, 1160, 1165, 1170, 1182, 1186, 2403, 2408, 2416, 2417, 2436, 2438, 2455, 2457, 2471, 2472, 2482, 2482]}, "dispersion_cm-1": {"(ζ, 0, 0)": {"ζ = 0": [0, 0, 0, 73, 79, 87, 92, 94, 104, 112, 113, 119, 120, 136, 140, 151, 152, "…", 2457, 2471, 2472, 2481, 2482], "ζ = 1/4*": [26, 28, 54, 70, 78, 82, 87, 92, 98, 112, 114, 121, 132, 133, 140, "…", 2457, 2471, 2472, 2481, 2482], "ζ = 1/2": [51, 53, 61, 61, 69, 81, 87, 94, 98, 114, 116, 121, 131, 137, 146, "…", 2457, 2471, 2472, 2482, 2482]}, "(0, ζ, 0)": {"ζ = 0": [0, 0, 0, 73, 79, 89, 92, 94, 104, 112, 113, 119, 120, 129, 140, 151, 152, "…", 2456, 2471, 2473, 2482, 2482], "ζ = 1/4*": [22, 28, 56, 70, 80, 82, 95, 103, 104, 110, 111, 120, 122, 126, 140, "…", 2456, 2471, 2473, 2482, 2482], "ζ = 1/2": [31, 45, 63, 74, 77, 92, 94, 100, 104, 108, 115, 119, 126, 128, 142, "…", 2456, 2471, 2473, 2482, 2482]}, "(0, 0, ζ)": {"ζ = 0": [0, 0, 0, 73, 79, 88, 92, 94, 104, 112, 113, 119, 120, 129, 140, 151, 156, "…", 2455, 2456, 2471, 2472, 2482, 2482], "ζ = 1/4*": [15, 20, 37, 68, 73, 86, 89, 96, 103, 107, 114, 116, 125, 135, 141, "…", 2456, 2471, 2471, 2482, 2483], "ζ = 1/2": [23, 32, 58, 64, 66, 83, 85, 97, 99, 103, 114, 117, 129, 139, 144, "…", 2456, 2471, 2471, 2482, 2483]}}, "density_of_states": {"bin_width_cm-1": 200, "percent_of_modes": [28, 16, 6, 0, 13, 24, 1, 0, 0, 0, 0, 0, 12]}, "mean_frequency_cm-1": 796, "mean_frequency_by_element_cm-1": {"La": 134, "H": 1404, "P": 491, "O": 451}, "debye_temperature_of_the_mean_frequency_K": 1528, "widest_gap_cm-1": 1181, "branch_groups": [{"branches": 41, "range_cm-1": [0, 312], "kinetic_energy_percent": {"O": 52, "P": 26, "La": 15}}, {"branches": 1, "range_cm-1": [321, 343], "kinetic_energy_percent": {"O": 79, "H": 13}}, {"branches": 6, "range_cm-1": [464, 498], "kinetic_energy_percent": {"O": 74, "P": 23}}, {"branches": 6, "range_cm-1": [804, 831], "kinetic_energy_percent": {"H": 68, "P": 19, "O": 13}}, {"branches": 2, "range_cm-1": [919, 921], "kinetic_energy_percent": {"H": 95}}, {"branches": 2, "range_cm-1": [930, 933], "kinetic_energy_percent": {"H": 96}}, {"branches": 2, "range_cm-1": [944, 949], "kinetic_energy_percent": {"H": 95}}, {"branches": 6, "range_cm-1": [998, 1059], "kinetic_energy_percent": {"O": 74, "P": 23}}, {"branches": 4, "range_cm-1": [1076, 1087], "kinetic_energy_percent": {"H": 88}}, {"branches": 2, "range_cm-1": [1093, 1101], "kinetic_energy_percent": {"H": 86}}, {"branches": 12, "range_cm-1": [1123, 1220], "kinetic_energy_percent": {"H": 50, "O": 29, "P": 21}}, {"branches": 4, "range_cm-1": [2401, 2420], "kinetic_energy_percent": {"H": 97}}, {"branches": 2, "range_cm-1": [2436, 2438], "kinetic_energy_percent": {"H": 97}}, {"branches": 2, "range_cm-1": [2454, 2458], "kinetic_energy_percent": {"H": 97}}, {"branches": 2, "range_cm-1": [2470, 2473], "kinetic_energy_percent": {"H": 98}}, {"branches": 2, "range_cm-1": [2481, 2483], "kinetic_energy_percent": {"H": 96}}], "zero_point_energy_meV_per_atom": 148.1, "vibrational_free_energy_meV_per_atom": {"50 K": 148, "100 K": 146, "200 K": 138, "298 K": 124, "600 K": 58, "1000 K": -74}, "vibrational_entropy_J_per_K_mol_atoms": {"50 K": 1.5, "100 K": 4.8, "200 K": 10.9, "298 K": 15.5, "600 K": 26.4, "1000 K": 36.6}, "isochoric_heat_capacity_J_per_K_mol_atoms": {"50 K": 3.0, "100 K": 6.8, "200 K": 10.5, "298 K": 13.0, "600 K": 18.2, "1000 K": 21.4}, "isochoric_specific_heat_at_298_K_J_per_g_K": 0.621, "mean_on_site_force_constant_N_per_m": {"La": 197, "H": 151, "P": 896, "O": 327}, "rms_displacement_along_one_axis_at_298_K_Å": {"La": 0.099, "H": 0.205, "P": 0.123, "O": 0.137}, "rms_displacement_along_one_axis_at_0_K_Å": {"La": 0.036, "H": 0.143, "P": 0.055, "O": 0.069}, "rms_displacement_by_axis_at_298_K_Å": {"La": {"a": 0.096, "b": 0.095, "c": 0.107}, "H": {"a": 0.201, "b": 0.209, "c": 0.203}, "P": {"a": 0.121, "b": 0.125, "c": 0.125}, "O": {"a": 0.137, "b": 0.137, "c": 0.142}}}, "ground_state": {"method": "r²SCAN", "program": "dft", "energy_above_hull_meV_per_atom": 48, "magnetic_order": "none"}, "notes_on_the_results": {"notes": ["The zone's boundary is listed only where a wave doubles the cell. The softest mode there has 48% of its kinetic energy on La, 27% on O and 23% on P, and moves the atoms mostly along b."]}, "run_times": {"this_property": ["r²SCAN single point, 433 runs: from 5 s (32 atoms, 32 k-points) to 36 s (64 atoms, 16 k-points) on 16 vCPUs, summing to 2.0 h.", "r²SCAN DFPT permittivity and Born charges with their ground state (32 atoms, 32 k-points, further k-points of its own for the field's response): 17 s on 16 vCPUs (Intel Xeon).", "phonopy, phonon spectrum and thermal properties from given force constants (32 atoms): 14 s on 4 vCPUs (AMD EPYC).", "phonopy, phonon density of states from given force constants (32 atoms): 7 s on 4 vCPUs (AMD EPYC).", "phonopy, phonon dispersion from given force constants (32 atoms): 3 s on 4 vCPUs (AMD EPYC).", "Together these used 31 vCPU-hours."]}}